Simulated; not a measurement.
{"formula": "FeSb2S4", "space_group": "Pnma", "property": "sound speeds, the Debye temperature, and rough estimates of the thermal conductivity", "method": {"name": "Christoffel's equation for sound, starting from the crystal as relaxed in vdW-DF-cx", "program": "VASP 6.6.1", "in_general": "The elastic constants, from strained cells in the ground state's own method, give the speeds and the Debye temperature. Cahill's model gives the conductivity of a glass, and Slack's formula a rough one for the crystal, with no scattering calculated and the anharmonicity guessed from Poisson's ratio. In our test on 51 measured crystals, with r²SCAN's elastic constants, Slack's was typically off by a factor of 2.6, either way. The ground state's own program gives the stresses. Our own scripts fit the elastic constants to them, and apply the published formulas."}, "values": {"longitudinal_sound_speed_of_a_polycrystal_in_km/s": null, "shear_sound_speed_of_a_polycrystal_in_km/s": null, "Debye_mean_of_the_sound_speeds_in_km/s": null, "highest_sound_speed_in_any_direction_in_km/s": null, "lowest_sound_speed_in_any_direction_in_km/s": null, "acoustic_impedance_of_a_polycrystal_in_MRayl": null, "Debye_temperature_from_the_elastic_constants_in_K": null, "least_lattice_thermal_conductivity_at_300_K_by_Cahill's_model_in_W/(m_K)": null, "lattice_thermal_conductivity_at_300_K_by_Slack's_formula_in_W/(m_K)": null}, "structure": {"cell": {"a": 11.076, "b": 3.609, "c": 13.422}, "sites": [["Fe", "4c", 0.1669, 0.25, 0.1587], ["Sb", "4c", 0.0336, 0.25, 0.607], ["Sb", "4c", 0.3512, 0.25, 0.4151], ["S", "4c", 0.0951, 0.25, 0.3108], ["S", "4c", 0.2173, 0.25, 0.7167], ["S", "4c", 0.2678, 0.25, 0.0134], ["S", "4c", 0.4403, 0.25, 0.597]], "relaxed_in": "vdW-DF-cx", "starting_structure": "a measured one from the Crystallography Open Database"}, "notes_on_the_results": {"notes": ["Sound, from the elastic constants by VASP's vdW-DF-cx: not settled, since a strained cell's calculation failed."]}, "run_times": {"this_calculation": ["The learned potential PET-OMat, finite-difference Hessian to precondition DFT's relaxation, 4 runs (28 atoms): 12 to 14 s each on 4 vCPUs (Intel Xeon), summing to 52 s.", "VASP, vdW-DF-cx relaxation in a fixed cell for the elastic constants, 2 runs (28 atoms, 480 k-points): 3.4 h (3 steps) and 3.6 h (4 steps) on 32 vCPUs (AMD EPYC).", "VASP, vdW-DF-cx relaxation in a fixed cell for the elastic constants, unfinished (28 atoms, 480 k-points): 5.0 h on 32 vCPUs (AMD EPYC).", "Together these used 387 vCPU-hours."]}}